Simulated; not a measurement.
{"formula": "Ag2PbInCl8", "space_group": "P2/m", "property": "relaxed structure and formation energy", "method": {"name": "r²SCAN+rVV10", "program": "dft"}, "notes": ["A learned potential took the relaxation's first steps, and DFT finished it. No distortion of lower symmetry was looked for, except any that an order of spins or orbitals brings, so the crystal may be unstable against one.", "The values with spin–orbit coupling rest on a further run, with no atom moved and the spins started along c. All the others leave it out. In our tests on four compounds of Pb, formation energies lay 0.12 eV per atom below measured enthalpies on average without the coupling, and 0.03 below with it.", "The hull is built from a list of measured and predicted phases of these elements, in the same method. Most of those were relaxed by a learned potential and then loosely by DFT, which in a few left the potential's cell as it was.", "In our tests the cohesive energies of 22 transition metals missed by 0.4 eV per atom on average, and a compound carries its elements' errors in proportion.", "Without spin–orbit coupling, which lowers free atoms of Tl, Pb, Bi and Po, the cohesive energy is too high.", "The states at the Fermi level are averaged over about 0.1 eV.", "A label such as Cl1 counts that element's sites, in the structure's order.", "The formation energy is relative to fcc Ag, fcc Pb, fcc In and Cl₂ molecules.", "Our list of phases has no other structure of this formula, so none was compared.", "Without a U, r²SCAN+rVV10 can turn an insulating oxide or halide with moments into a metal.", "r²SCAN+rVV10 can give a metal moments that are too large, or that the real one lacks, and can choose the wrong order."], "caution": "Some of these results are doubtful; see the notes after them.", "structure": {"cell": {"a": 6.112, "b": 7.957, "c": 6.43, "beta": 93.95}, "sites": [["Ag", "2i", 0, 0.2538, 0], ["Pb", "1g", 0.5, 0, 0.5], ["In", "1h", 0.5, 0.5, 0.5], ["Cl", "2m", 0.2301, 0, 0.1301], ["Cl", "2n", 0.2408, 0.5, 0.16], ["Cl", "4o", 0.2642, 0.279, 0.6508]], "relaxed_in": "r²SCAN+rVV10", "before_relaxation": {"source": "a calculated one from the Alexandria database", "space_group": "P2/m", "cell": {"a": 6.442, "b": 8.034, "c": 6.709, "beta": 96.28}, "sites": [["Ag", "2i", 0, 0.2527, 0], ["Pb", "1g", 0.5, 0, 0.5], ["In", "1h", 0.5, 0.5, 0.5], ["Cl", "2m", 0.2103, 0, 0.1482], ["Cl", "2n", 0.2159, 0.5, 0.1709], ["Cl", "4o", 0.2905, 0.2799, 0.6569]]}}, "values": {"formation_energy_eV_per_atom": -1.062, "energy_above_hull_meV_per_atom": 57, "cohesive_energy_eV_per_atom": 2.94, "band_gap_eV": 0.0, "states_at_fermi_level_per_eV_per_atom": 0.29, "unenhanced_sommerfeld_coefficient_mJ_per_K2_per_mol_of_atoms": 0.68, "density_g_per_cm3": 4.37, "volume_Å3_per_atom": 26.0, "magnetic_order": "ferromagnetic", "kind_of_order_is_decided_in_this_method": false, "net_moment_μB_per_formula_unit": 1.0, "formation_energy_with_spin_orbit_eV_per_atom": -1.036, "band_gap_with_spin_orbit_eV": 0.0, "states_at_fermi_level_with_spin_orbit_per_eV_per_atom": 0.29, "dimensions_of_bonding": 3, "is_polar": false, "nearest_neighbours_Å": {"In–Cl": 2.51, "Ag–Cl": 2.57, "Pb–Cl": 2.8}, "neighbours": {"Ag": "6 Cl (2 at 2.57, 2 at 2.62 and 2 at 2.86 Å) [AgCl₆ octahedron, uneven bonds, angles 76 to 100°]", "Pb": "6 Cl (2 at 2.80 and 4 at 2.85 Å) [PbCl₆ octahedron, angles 78 to 102°]", "In": "6 Cl (4 at 2.51 and 2 at 2.61 Å) [InCl₆ octahedron]", "Cl1": "2 Ag at 2.57 Å and 1 Pb at 2.80 Å", "Cl2": "1 In at 2.61 Å and 2 Ag at 2.62 Å", "Cl3": "1 In at 2.51 Å, 1 Pb at 2.85 Å and 1 Ag at 2.86 Å"}, "shortest_distances_of_other_pairs_Å": {"Ag–Ag": 3.92, "Pb–In": 3.98}, "lowest_mixture_of_other_formulas": [{"formula": "InCl3", "space_group": "C2/m", "share_of_atoms": 0.333, "formation_energy_eV_per_atom": -1.461, "structure_is_by_analogy": true}, {"formula": "PbCl2", "space_group": "Pnma", "share_of_atoms": 0.25, "formation_energy_eV_per_atom": -1.464, "structure_is_from": "the Materials Project"}, {"formula": "Ag3Cl5", "space_group": "C2/m", "share_of_atoms": 0.222, "formation_energy_eV_per_atom": -0.621, "structure_is_by_analogy": true}, {"formula": "Ag3Cl4", "space_group": "P-1", "share_of_atoms": 0.194, "formation_energy_eV_per_atom": -0.66, "structure_is_by_analogy": true}], "energy_above_that_mixture_meV_per_atom": 57}, "notes_on_the_results": {"notes": ["Through its 6 Cl, Ag shares edges with 2 Ag, and corners with 4 Pb and 4 In. Through its 6 Cl, Pb shares edges with 2 In, and corners with 8 Ag. Through its 6 Cl, In shares edges with 2 Pb, and corners with 8 Ag.", "The crystal's strongest bonds, judged by their lengths, formed layers before its relaxation, and now form a three-dimensional network. A bond that joins them, Ag–Cl, has shortened from 3.13 to 2.86 Å.", "The magnetic order is undecided, since the lowest states are too close to rank with confidence.", "Its Fermi level lies about 0.3 eV below a gap of about 2.3 eV, with 1 hole between them for every 12 atoms."], "on_the_method": {"known_error": "On compounds with a large volume per atom in our tests, it missed measured formation enthalpies by 0.06 eV per atom and volumes by 1.7% on average. Its competing phases and elements may have used any of our builds. Put on one zero, their energies agreed within 0.13 meV per atom in nine of ten, but about one magnetic run in fifty ended in another state."}}, "run_times": {"relaxation_and_ground_state": ["The learned potential PET-MAD, first guess at the structure, which DFT may not use (12 atoms): 16 s on 4 vCPUs (AMD EPYC).", "r²SCAN+rVV10 single point, 2 runs (12 atoms): 20 s (36 k-points, spin-polarised) and 32 s (60 k-points, light settings) on 4 vCPUs (Intel Xeon).", "r²SCAN+rVV10 single point, 24 runs (spin-polarised): from 6 s (12 atoms, 72 k-points, light settings) to 68 s (24 atoms, 144 k-points) on 16 vCPUs, summing to 6.7 min.", "r²SCAN+rVV10 relaxation (12 atoms, 120 k-points, spin-polarised, 6 steps): 15 s on 16 vCPUs (AMD EPYC).", "r²SCAN+rVV10 single point with band energies, 3 runs (12 atoms, 288 k-points, spin-polarised): from 29 s (bands at 15 k-points) to 41 s (bands at 232 k-points) on 16 vCPUs (Intel Xeon), summing to 1.7 min.", "r²SCAN+rVV10 single point with density of states (12 atoms, 60 k-points, 480-point k-mesh for the density of states, spin-polarised): 25 s on 16 vCPUs (Intel Xeon).", "r²SCAN+rVV10+SOC single point with density of states (12 atoms, 60 k-points, 480-point k-mesh for the density of states): 50 s on 16 vCPUs (Intel Xeon).", "Together these used 2.7 vCPU-hours."]}}